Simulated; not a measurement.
{"series": "on hydroxylated α-Al₂O₃(0001), with 15.3 bridging OH per nm²: a precursor of Si binds at O–H and loses OMe as MeOH", "what_changes": "the rest of the precursor", "about": "These values are gathered from the members' own records, and the series may have further members that aren't given here. A pair of members is compared in the methods that have both. The methods disagree on it if two put it in opposite orders, each by more than any stated margin, and it's otherwise too close to tell if one is within that margin. Signs are counted likewise. A percentage is null where the mean size is within the margin. Agreement between methods doesn't show that they're right.", "quantities": [{"quantity": "the barrier from the lowest earlier minimum on the surface to the saddle, in eV", "methods_and_checks": ["Plane-wave PAW DFT on slabs in the DFT code, with no zero-point terms. A learned potential proposed the structures, r²SCAN+rVV10 converged them, and any other method is a single point on those. This sort of step missed our check against measurements. Against 4 measured apparent activation energies, of silanes with silica's OH and of water with Al–CH₃, with zero-point terms added, r²SCAN+rVV10 was off by 0.27 eV on average (31% of their mean size), and too low in 2. On the same structures the error was 0.26 eV (30%) in HSE06-D3(BJ), 0.28 eV (33%) in rev-vdW-DF2, 0.48 eV (56%) in RPBE. Of 5 differences over 0.3 eV between those cases, r²SCAN+rVV10 had the right sign in 3, and was off by 0.45 eV (55%) on average. One reference was measured in supercritical CO₂, and one is our slope through two measured rates. No barrier of a metal precursor, or on a nitride, was checked. As a rough test of energies, one molecule's ligand exchanges in r²SCAN+rVV10 released this share of a whole cycle's measured heat, which includes the film's condensation: 72% for Al₂O₃. RPBE has no dispersion term, so can put a state that dispersion binds, as it does a large adsorbed molecule, far too high. The methods' agreement is therefore also counted without it."], "members": [{"member": "SiMe₃(OMe)", "note": "Its own record lists a doubt. Its largest rise ends at a product far above its lowest.", "r²SCAN+rVV10": 1.6, "HSE06-D3(BJ)": 1.59, "rev-vdW-DF2": 1.51, "RPBE": 2.03, "ωB97M-V": 1.69}, {"member": "SiPh(OMe)₃", "note": "Its own record lists a doubt.", "r²SCAN+rVV10": 1.3, "HSE06-D3(BJ)": 1.36, "rev-vdW-DF2": 1.26, "RPBE": 2.04, "ωB97M-V": 1.45}], "agreement": {"margin": 0.03, "all methods but RPBE": {"on_each_member's_sign": {"agree": 2, "disagree": 0}, "on_each_pair's_order": {"agree": 1, "disagree": 0}}, "all methods": {"on_each_member's_sign": {"agree": 2, "disagree": 0}, "on_each_pair's_order": {"agree": 0, "disagree": 0, "too_close_to_tell": 1}}, "HSE06-D3(BJ) against r²SCAN+rVV10": {"on_each_member's_sign": {"agree": 2, "disagree": 0}, "on_each_pair's_order": {"agree": 1, "disagree": 0}, "mean_difference": 0.025, "mean_absolute_difference_as_percent_of_the_mean_size": 2.4, "mean_absolute_difference_in_changes_between_members_as_percent_of_their_mean_size": 23.3}, "rev-vdW-DF2 against r²SCAN+rVV10": {"on_each_member's_sign": {"agree": 2, "disagree": 0}, "on_each_pair's_order": {"agree": 1, "disagree": 0}, "mean_difference": -0.065, "mean_absolute_difference_as_percent_of_the_mean_size": 4.5, "mean_absolute_difference_in_changes_between_members_as_percent_of_their_mean_size": 16.7}, "ωB97M-V against r²SCAN+rVV10": {"on_each_member's_sign": {"agree": 2, "disagree": 0}, "on_each_pair's_order": {"agree": 1, "disagree": 0}, "mean_difference": 0.12, "mean_absolute_difference_as_percent_of_the_mean_size": 8.3, "mean_absolute_difference_in_changes_between_members_as_percent_of_their_mean_size": 20.0}, "RPBE against r²SCAN+rVV10": {"on_each_member's_sign": {"agree": 2, "disagree": 0}, "on_each_pair's_order": {"agree": 0, "disagree": 0, "too_close_to_tell": 1}, "mean_difference": 0.585, "mean_absolute_difference_as_percent_of_the_mean_size": 40.3, "mean_absolute_difference_in_changes_between_members_as_percent_of_their_mean_size": 103.3}}}, {"quantity": "the largest rise on the whole way from the reactants to the products, any desorption included, in eV", "methods_and_checks": ["Plane-wave PAW DFT on slabs in the DFT code, with no zero-point terms. A learned potential proposed the structures, r²SCAN+rVV10 converged them, and any other method is a single point on those. This sort of step missed our check against measurements. Against 4 measured apparent activation energies, of silanes with silica's OH and of water with Al–CH₃, with zero-point terms added, r²SCAN+rVV10 was off by 0.27 eV on average (31% of their mean size), and too low in 2. On the same structures the error was 0.26 eV (30%) in HSE06-D3(BJ), 0.28 eV (33%) in rev-vdW-DF2, 0.48 eV (56%) in RPBE. Of 5 differences over 0.3 eV between those cases, r²SCAN+rVV10 had the right sign in 3, and was off by 0.45 eV (55%) on average. One reference was measured in supercritical CO₂, and one is our slope through two measured rates. No barrier of a metal precursor, or on a nitride, was checked. As a rough test of energies, one molecule's ligand exchanges in r²SCAN+rVV10 released this share of a whole cycle's measured heat, which includes the film's condensation: 72% for Al₂O₃. RPBE has no dispersion term, so can put a state that dispersion binds, as it does a large adsorbed molecule, far too high. The methods' agreement is therefore also counted without it."], "members": [{"member": "SiMe₃(OMe)", "note": "Its own record lists a doubt. Its largest rise ends at a product far above its lowest.", "r²SCAN+rVV10": 2.31, "HSE06-D3(BJ)": 2.24, "rev-vdW-DF2": 2.15, "RPBE": 2.23, "ωB97M-V": 2.25}, {"member": "SiPh(OMe)₃", "note": "Its own record lists a doubt.", "r²SCAN+rVV10": 1.3, "HSE06-D3(BJ)": 1.36, "rev-vdW-DF2": 1.26, "RPBE": 2.48, "ωB97M-V": 1.45}], "agreement": {"margin": 0.03, "all methods but RPBE": {"on_each_member's_sign": {"agree": 2, "disagree": 0}, "on_each_pair's_order": {"agree": 1, "disagree": 0}}, "all methods": {"on_each_member's_sign": {"agree": 2, "disagree": 0}, "on_each_pair's_order": {"agree": 0, "disagree": 1}}, "HSE06-D3(BJ) against r²SCAN+rVV10": {"on_each_member's_sign": {"agree": 2, "disagree": 0}, "on_each_pair's_order": {"agree": 1, "disagree": 0}, "mean_difference": -0.005, "mean_absolute_difference_as_percent_of_the_mean_size": 3.6, "mean_absolute_difference_in_changes_between_members_as_percent_of_their_mean_size": 12.9}, "rev-vdW-DF2 against r²SCAN+rVV10": {"on_each_member's_sign": {"agree": 2, "disagree": 0}, "on_each_pair's_order": {"agree": 1, "disagree": 0}, "mean_difference": -0.1, "mean_absolute_difference_as_percent_of_the_mean_size": 5.5, "mean_absolute_difference_in_changes_between_members_as_percent_of_their_mean_size": 11.9}, "ωB97M-V against r²SCAN+rVV10": {"on_each_member's_sign": {"agree": 2, "disagree": 0}, "on_each_pair's_order": {"agree": 1, "disagree": 0}, "mean_difference": 0.045, "mean_absolute_difference_as_percent_of_the_mean_size": 5.8, "mean_absolute_difference_in_changes_between_members_as_percent_of_their_mean_size": 20.8}, "RPBE against r²SCAN+rVV10": {"on_each_member's_sign": {"agree": 2, "disagree": 0}, "on_each_pair's_order": {"agree": 0, "disagree": 1}, "mean_difference": 0.55, "mean_absolute_difference_as_percent_of_the_mean_size": 34.9, "mean_absolute_difference_in_changes_between_members_as_percent_of_their_mean_size": 124.8}}}, {"quantity": "the saddle's energy from the gas, in eV", "methods_and_checks": ["Plane-wave PAW DFT on slabs in the DFT code, with no zero-point terms. A learned potential proposed the structures, r²SCAN+rVV10 converged them, and any other method is a single point on those. This sort of step missed our check against measurements. Against 4 measured apparent activation energies, of silanes with silica's OH and of water with Al–CH₃, with zero-point terms added, r²SCAN+rVV10 was off by 0.27 eV on average (31% of their mean size), and too low in 2. On the same structures the error was 0.26 eV (30%) in HSE06-D3(BJ), 0.28 eV (33%) in rev-vdW-DF2, 0.48 eV (56%) in RPBE. Of 5 differences over 0.3 eV between those cases, r²SCAN+rVV10 had the right sign in 3, and was off by 0.45 eV (55%) on average. One reference was measured in supercritical CO₂, and one is our slope through two measured rates. No barrier of a metal precursor, or on a nitride, was checked. As a rough test of energies, one molecule's ligand exchanges in r²SCAN+rVV10 released this share of a whole cycle's measured heat, which includes the film's condensation: 72% for Al₂O₃. RPBE has no dispersion term, so can put a state that dispersion binds, as it does a large adsorbed molecule, far too high. The methods' agreement is therefore also counted without it."], "members": [{"member": "SiMe₃(OMe)", "note": "Its own record lists a doubt. Its largest rise ends at a product far above its lowest.", "r²SCAN+rVV10": 0.88, "HSE06-D3(BJ)": 0.79, "rev-vdW-DF2": 0.85, "RPBE": 2.23, "ωB97M-V": 0.93}, {"member": "SiPh(OMe)₃", "note": "Its own record lists a doubt.", "r²SCAN+rVV10": 0.16, "HSE06-D3(BJ)": 0.1, "rev-vdW-DF2": 0.25, "RPBE": 2.48, "ωB97M-V": 0.22}], "agreement": {"margin": 0.03, "all methods but RPBE": {"on_each_member's_sign": {"agree": 2, "disagree": 0}, "on_each_pair's_order": {"agree": 1, "disagree": 0}}, "all methods": {"on_each_member's_sign": {"agree": 2, "disagree": 0}, "on_each_pair's_order": {"agree": 0, "disagree": 1}}, "HSE06-D3(BJ) against r²SCAN+rVV10": {"on_each_member's_sign": {"agree": 2, "disagree": 0}, "on_each_pair's_order": {"agree": 1, "disagree": 0}, "mean_difference": -0.075, "mean_absolute_difference_as_percent_of_the_mean_size": 14.4, "mean_absolute_difference_in_changes_between_members_as_percent_of_their_mean_size": 4.2}, "rev-vdW-DF2 against r²SCAN+rVV10": {"on_each_member's_sign": {"agree": 2, "disagree": 0}, "on_each_pair's_order": {"agree": 1, "disagree": 0}, "mean_difference": 0.03, "mean_absolute_difference_as_percent_of_the_mean_size": 11.5, "mean_absolute_difference_in_changes_between_members_as_percent_of_their_mean_size": 16.7}, "ωB97M-V against r²SCAN+rVV10": {"on_each_member's_sign": {"agree": 2, "disagree": 0}, "on_each_pair's_order": {"agree": 1, "disagree": 0}, "mean_difference": 0.055, "mean_absolute_difference_as_percent_of_the_mean_size": 10.6, "mean_absolute_difference_in_changes_between_members_as_percent_of_their_mean_size": 1.4}, "RPBE against r²SCAN+rVV10": {"on_each_member's_sign": {"agree": 2, "disagree": 0}, "on_each_pair's_order": {"agree": 0, "disagree": 1}, "mean_difference": 1.83, "mean_absolute_difference_as_percent_of_the_mean_size": 352.9, "mean_absolute_difference_in_changes_between_members_as_percent_of_their_mean_size": 134.7}}}, {"quantity": "the adsorption energy, in eV", "methods_and_checks": ["Plane-wave PAW DFT on slabs in the DFT code, with no zero-point terms. A learned potential proposed the structures, r²SCAN+rVV10 converged them, and any other method is a single point on those. This sort of step missed our check against measurements. Against 4 measured apparent activation energies, of silanes with silica's OH and of water with Al–CH₃, with zero-point terms added, r²SCAN+rVV10 was off by 0.27 eV on average (31% of their mean size), and too low in 2. On the same structures the error was 0.26 eV (30%) in HSE06-D3(BJ), 0.28 eV (33%) in rev-vdW-DF2, 0.48 eV (56%) in RPBE. Of 5 differences over 0.3 eV between those cases, r²SCAN+rVV10 had the right sign in 3, and was off by 0.45 eV (55%) on average. One reference was measured in supercritical CO₂, and one is our slope through two measured rates. No barrier of a metal precursor, or on a nitride, was checked. As a rough test of energies, one molecule's ligand exchanges in r²SCAN+rVV10 released this share of a whole cycle's measured heat, which includes the film's condensation: 72% for Al₂O₃. RPBE has no dispersion term, so can put a state that dispersion binds, as it does a large adsorbed molecule, far too high. The methods' agreement is therefore also counted without it."], "members": [{"member": "SiMe₃(OMe)", "note": "Its own record lists a doubt. Its largest rise ends at a product far above its lowest.", "r²SCAN+rVV10": -0.73, "HSE06-D3(BJ)": -0.8, "rev-vdW-DF2": -0.65, "RPBE": 0.2, "ωB97M-V": -0.77}, {"member": "SiPh(OMe)₃", "note": "Its own record lists a doubt.", "r²SCAN+rVV10": -1.14, "HSE06-D3(BJ)": -1.26, "rev-vdW-DF2": -1.01, "RPBE": 0.45, "ωB97M-V": -1.23}], "agreement": {"margin": 0.03, "all methods but RPBE": {"on_each_member's_sign": {"agree": 2, "disagree": 0}, "on_each_pair's_order": {"agree": 1, "disagree": 0}}, "all methods": {"on_each_member's_sign": {"agree": 0, "disagree": 2}, "on_each_pair's_order": {"agree": 0, "disagree": 1}}, "HSE06-D3(BJ) against r²SCAN+rVV10": {"on_each_member's_sign": {"agree": 2, "disagree": 0}, "on_each_pair's_order": {"agree": 1, "disagree": 0}, "mean_difference": -0.095, "mean_absolute_difference_as_percent_of_the_mean_size": 10.2, "mean_absolute_difference_in_changes_between_members_as_percent_of_their_mean_size": 12.2}, "rev-vdW-DF2 against r²SCAN+rVV10": {"on_each_member's_sign": {"agree": 2, "disagree": 0}, "on_each_pair's_order": {"agree": 1, "disagree": 0}, "mean_difference": 0.105, "mean_absolute_difference_as_percent_of_the_mean_size": 11.2, "mean_absolute_difference_in_changes_between_members_as_percent_of_their_mean_size": 12.2}, "ωB97M-V against r²SCAN+rVV10": {"on_each_member's_sign": {"agree": 2, "disagree": 0}, "on_each_pair's_order": {"agree": 1, "disagree": 0}, "mean_difference": -0.065, "mean_absolute_difference_as_percent_of_the_mean_size": 7.0, "mean_absolute_difference_in_changes_between_members_as_percent_of_their_mean_size": 12.2}, "RPBE against r²SCAN+rVV10": {"on_each_member's_sign": {"agree": 0, "disagree": 2}, "on_each_pair's_order": {"agree": 0, "disagree": 1}, "mean_difference": 1.26, "mean_absolute_difference_as_percent_of_the_mean_size": 134.8, "mean_absolute_difference_in_changes_between_members_as_percent_of_their_mean_size": 161.0}}}, {"quantity": "the reaction energy, in eV", "methods_and_checks": ["Plane-wave PAW DFT on slabs in the DFT code, with no zero-point terms. A learned potential proposed the structures, r²SCAN+rVV10 converged them, and any other method is a single point on those. This sort of step missed our check against measurements. Against 4 measured apparent activation energies, of silanes with silica's OH and of water with Al–CH₃, with zero-point terms added, r²SCAN+rVV10 was off by 0.27 eV on average (31% of their mean size), and too low in 2. On the same structures the error was 0.26 eV (30%) in HSE06-D3(BJ), 0.28 eV (33%) in rev-vdW-DF2, 0.48 eV (56%) in RPBE. Of 5 differences over 0.3 eV between those cases, r²SCAN+rVV10 had the right sign in 3, and was off by 0.45 eV (55%) on average. One reference was measured in supercritical CO₂, and one is our slope through two measured rates. No barrier of a metal precursor, or on a nitride, was checked. As a rough test of energies, one molecule's ligand exchanges in r²SCAN+rVV10 released this share of a whole cycle's measured heat, which includes the film's condensation: 72% for Al₂O₃. RPBE has no dispersion term, so can put a state that dispersion binds, as it does a large adsorbed molecule, far too high. The methods' agreement is therefore also counted without it."], "members": [{"member": "SiMe₃(OMe)", "note": "Its own record lists a doubt. Its largest rise ends at a product far above its lowest.", "r²SCAN+rVV10": -0.04, "HSE06-D3(BJ)": -0.19, "rev-vdW-DF2": 0.02, "RPBE": 0.81, "ωB97M-V": -0.13}, {"member": "SiPh(OMe)₃", "note": "Its own record lists a doubt.", "r²SCAN+rVV10": -0.74, "HSE06-D3(BJ)": -0.95, "rev-vdW-DF2": -0.63, "RPBE": 0.61, "ωB97M-V": -0.86}], "agreement": {"margin": 0.03, "all methods but RPBE": {"on_each_member's_sign": {"agree": 1, "disagree": 0, "too_close_to_tell": 1}, "on_each_pair's_order": {"agree": 1, "disagree": 0}}, "all methods": {"on_each_member's_sign": {"agree": 0, "disagree": 2}, "on_each_pair's_order": {"agree": 1, "disagree": 0}}, "HSE06-D3(BJ) against r²SCAN+rVV10": {"on_each_member's_sign": {"agree": 2, "disagree": 0}, "on_each_pair's_order": {"agree": 1, "disagree": 0}, "mean_difference": -0.18, "mean_absolute_difference_as_percent_of_the_mean_size": 46.2, "mean_absolute_difference_in_changes_between_members_as_percent_of_their_mean_size": 8.6}, "rev-vdW-DF2 against r²SCAN+rVV10": {"on_each_member's_sign": {"agree": 1, "disagree": 0, "too_close_to_tell": 1}, "on_each_pair's_order": {"agree": 1, "disagree": 0}, "mean_difference": 0.085, "mean_absolute_difference_as_percent_of_the_mean_size": 21.8, "mean_absolute_difference_in_changes_between_members_as_percent_of_their_mean_size": 7.1}, "ωB97M-V against r²SCAN+rVV10": {"on_each_member's_sign": {"agree": 2, "disagree": 0}, "on_each_pair's_order": {"agree": 1, "disagree": 0}, "mean_difference": -0.105, "mean_absolute_difference_as_percent_of_the_mean_size": 26.9, "mean_absolute_difference_in_changes_between_members_as_percent_of_their_mean_size": 4.3}, "RPBE against r²SCAN+rVV10": {"on_each_member's_sign": {"agree": 0, "disagree": 2}, "on_each_pair's_order": {"agree": 1, "disagree": 0}, "mean_difference": 1.1, "mean_absolute_difference_as_percent_of_the_mean_size": 282.1, "mean_absolute_difference_in_changes_between_members_as_percent_of_their_mean_size": 71.4}}}]}